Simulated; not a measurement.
{"formula": "Mg4AuIn", "space_group": "Pmmm", "property": "relaxed structure and formation energy", "method": {"name": "r²SCAN", "program": "dft", "known_error": "On alloys and other crystals with few anions or none in our tests, it missed measured formation enthalpies by 0.05 eV per atom and volumes by 1.5% on average. Its competing phases and elements may have used any of our builds. Put on one zero, their energies agreed within 0.13 meV per atom in nine of ten, but about one magnetic run in fifty ended in another state."}, "notes": ["A learned potential took the relaxation's first steps, and DFT finished it. No distortion of lower symmetry was looked for, except any that an order of spins or orbitals brings, so the crystal may be unstable against one.", "The values with spin–orbit coupling rest on a further run, with no atom moved. All the others leave it out.", "The hull is built from a list of measured and predicted phases of these elements, in the same method. Most of those were relaxed by a learned potential and then loosely by DFT, which in a few left the potential's cell as it was.", "In our tests the cohesive energies of 22 transition metals missed by 0.4 eV per atom on average, and a compound carries its elements' errors in proportion.", "The states at the Fermi level are averaged over about 0.1 eV.", "A label such as Mg1 counts that element's sites, in the structure's order.", "The formation energy is relative to hcp Mg, fcc Au and tetragonal In.", "Our list of phases has no other structure of this formula, so none was compared."], "structure": {"cell": {"a": 3.494, "b": 4.875, "c": 7.82}, "sites": [["Mg", "2q", 0, 0, 0.2772], ["Mg", "2t", 0.5, 0.5, 0.1843], ["Au", "1b", 0.5, 0, 0], ["In", "1g", 0, 0.5, 0.5]], "relaxed_in": "r²SCAN", "before_relaxation": {"source": "a calculated one from the Alexandria database", "space_group": "Pmmm", "cell": {"a": 3.382, "b": 4.923, "c": 8.038}, "sites": [["Mg", "2q", 0, 0, 0.2806], ["Mg", "2t", 0.5, 0.5, 0.18], ["Au", "1b", 0.5, 0, 0], ["In", "1g", 0, 0.5, 0.5]]}}, "values": {"formation_energy_eV_per_atom": -0.246, "energy_above_hull_meV_per_atom": 89, "cohesive_energy_eV_per_atom": 2.36, "band_gap_eV": 0.0, "states_at_fermi_level_per_eV_per_atom": 0.35, "unenhanced_sommerfeld_coefficient_mJ_per_K2_per_mol_of_atoms": 0.84, "density_g_per_cm3": 5.1, "volume_Å3_per_atom": 22.2, "magnetic_order": "none", "formation_energy_with_spin_orbit_eV_per_atom": -0.255, "band_gap_with_spin_orbit_eV": 0.0, "states_at_fermi_level_with_spin_orbit_per_eV_per_atom": 0.36, "dimensions_of_bonding": 3, "is_polar": false, "nearest_neighbours_Å": {"Mg–Au": 2.78, "Mg–In": 3.0}, "neighbours": {"Mg1": "2 Au at 2.78 Å, 2 In at 3.00 Å and 7 Mg (4 at 3.09, 1 at 3.48 and 2 at 3.49 Å)", "Mg2": "2 Au at 2.83 Å, 7 Mg (1 at 2.88, 4 at 3.09 and 2 at 3.49 Å) and 2 In at 3.02 Å", "Au": "8 Mg (4 at 2.78 and 4 at 2.83 Å) and 2 Au at 3.49 Å", "In": "8 Mg (4 at 3.00 and 4 at 3.02 Å) and 2 In at 3.49 Å"}, "lowest_mixture_of_other_formulas": [{"formula": "Mg3Au", "space_group": "P6_3cm", "share_of_atoms": 0.667, "formation_energy_eV_per_atom": -0.434, "structure_is_from": "the Materials Project"}, {"formula": "MgIn", "space_group": "P4/mmm", "share_of_atoms": 0.333, "formation_energy_eV_per_atom": -0.136, "structure_is_from": "the Materials Project"}], "energy_above_that_mixture_meV_per_atom": 89}, "notes_on_the_results": {"notes": ["No moments survive from a start with parallel spins."]}, "run_times": {"relaxation_and_ground_state": ["The learned potential PET-MAD, first guess at the structure, which DFT may not use (6 atoms): 11 s on 4 vCPUs (Intel Xeon).", "r²SCAN single point, 4 runs (6 atoms): from 4 s (240 k-points, light settings) to 26 s (700 k-points) on 4 vCPUs, summing to 56 s.", "r²SCAN relaxation (6 atoms, 288 k-points, 5 steps): 32 s on 4 vCPUs (Intel Xeon).", "r²SCAN relaxation (6 atoms, 700 k-points, 6 steps): 15 s on 16 vCPUs (Intel Xeon).", "r²SCAN single point with band energies (6 atoms, 336 k-points, bands at 294 k-points): 6 s on 16 vCPUs (Intel Xeon).", "r²SCAN single point with density of states (6 atoms, 144 k-points, 1,152-point k-mesh for the density of states): 15 s on 4 vCPUs (Intel Xeon).", "r²SCAN+SOC single point with density of states (6 atoms, 144 k-points, 1,152-point k-mesh for the density of states): 21 s on 16 vCPUs (Intel Xeon).", "Together these used 19 vCPU-minutes."]}}